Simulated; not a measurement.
{"formula": "TlLuTe2", "space_group": "R-3m", "property": "effective masses", "method": {"name": "r²SCAN+rVV10 without spin–orbit coupling or phonons, as the bare bands' conductivity masses, averaged over each edge's carriers at 300 K", "program": "The DFT code and BoltzTraP2 26.3.1", "known_error": "Without spin–orbit coupling, masses in compounds of Tl, Pb, Bi, Po or At can be far off, and in our tests on two lead chalcogenides were about four times the measured ones or more."}, "notes": ["A carrier's mass is the harmonic mean over directions.", "The distance to the next band is the least at one k-point, among the states within 0.1 eV of the edge.", "Spin–orbit coupling on its heavy atoms can change the masses markedly.", "Coordinates of k are in the reciprocal axes of the conventional cell.", "The remaining notes are on the crystal's structure and ground state.", "Without spin–orbit coupling, a narrow gap in r²SCAN+rVV10 of a compound of Sb, Te, Hg or Tl can be too wide as well as too narrow.", "With spin–orbit coupling a gap in r²SCAN+rVV10 is usually too narrow, so it needn't be nearer the real one than the gap without."], "structure": {"cell": {"a": 4.336, "c": 24.289}, "sites": [["Tl", "3a", 0, 0, 0], ["Lu", "3b", 0, 0, 0.5], ["Te", "6c", 0, 0, 0.2369]], "relaxed_in": "r²SCAN+rVV10", "starting_structure": "a calculated one from the Materials Project"}, "values": {"electron_mass_mₑ": 0.47, "electron_masses_by_direction_mₑ": {"in the ab plane": 0.34, "along c": 1.9}, "electron_density_of_states_mass_mₑ": 2.3, "effective_density_of_conduction_states_at_300_K_per_cm3": 8.6e+19, "conduction_bottom_at": "near k = (0, 0.44, 1.39)", "distance_to_the_next_conduction_band_eV": 0.28, "hole_mass_mₑ": 0.22, "hole_masses_by_direction_mₑ": {"in the ab plane": 0.29, "along c": 0.14}, "hole_density_of_states_mass_mₑ": 0.22, "effective_density_of_valence_states_at_300_K_per_cm3": 2.6e+18, "valence_top_at": "zone-boundary point k = (0, 0, 1.5)", "distance_to_the_next_valence_band_eV": 0.9}, "ground_state": {"method": "r²SCAN+rVV10", "program": "dft", "energy_above_hull_meV_per_atom": 0, "magnetic_order": "none"}, "run_times": {"this_property": ["r²SCAN+rVV10 single point with band energies, 5 runs (4 atoms, 196 k-points): from 6 s (bands at 1 k-point) to 20 s (bands at 252 k-points) on 4 vCPUs, summing to 63 s.", "r²SCAN+rVV10 single point with band energies, 2 runs (4 atoms, 196 k-points, bands at 320 k-points): 7 s each on 16 vCPUs.", "BoltzTraP2, band interpolation and Boltzmann transport (4 atoms, 3 bands, 737 irreducible k-points): 27 s on 4 vCPUs (Intel Xeon).", "Together these used 9.7 vCPU-minutes."]}}